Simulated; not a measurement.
{"formula": "CaAg2F8", "space_group": "I422", "property": "refractive index and optical absorption", "method": {"name": "r²SCAN by independent particles, moved to HSE06's gap, without excitons, local fields, phonons or spin–orbit coupling", "program": "dft", "known_error": "In our tests on 54 crystals with direct gaps over 1.2 eV, it missed the refractive index measured below the gap by 3% on average, while Abbe numbers were about a quarter too high, and absorption near the edge was often only half the measured."}, "notes": ["If this gap lies between the filled and the empty d levels of Ag, excitations within that shell can absorb light far below it.", "The onsets share the error of HSE06's gap. In our one test on a compound with trivalent Cu, Ag or Au, the mixed-valent AgO, HSE06's gap was a few tenths of an eV narrower than the measured one, though it often overstates other metals' gaps between d levels.", "Coordinates of k are in the reciprocal axes of the conventional cell.", "The remaining notes are on the crystal's structure and ground state.", "In our tests on oxides and fluorides of Cu or Ag that is beyond divalent, the gap in r²SCAN was typically 45 to 65% narrower than HSE06's, which may itself be too wide."], "caution": "The crystal's structure or ground state is in some doubt; see the notes after the results.", "structure": {"cell": {"a": 5.5, "c": 10.569}, "sites": [["Ag", "4d", 0, 0.5, 0.25], ["Ca", "2a", 0, 0, 0], ["F", "16k", 0.1873, 0.3293, 0.6243]], "relaxed_in": "r²SCAN", "starting_structure": "a calculated one from the Open Quantum Materials Database"}, "values": {"refractive_index_at_long_wavelengths": 1.71, "electronic_permittivity": 2.92, "refractive_index_at_589_nm": 1.76, "refractive_index_at_589_nm_by_polarisation": {"across c": 1.7, "along c": 1.87}, "birefringence_at_long_wavelengths": 0.152, "birefringence_at_589_nm": 0.173, "abbe_number": 19, "onset_of_direct_absorption_at_1_per_μm_eV": 3.78, "onset_above_band_gap_eV": 0.37, "onset_of_direct_absorption_at_10_per_μm_eV": 4.2, "direct_absorption_at_589_nm_per_μm": 0, "efficiency_of_an_ideal_solar_cell_0.5_μm_thick_by_direct_absorption_percent": 0.4}, "ground_state": {"method": "r²SCAN", "program": "dft", "energy_above_hull_meV_per_atom": 6, "magnetic_order": "none"}, "notes_on_the_results": {"notes": ["Every transition is moved up by 1.66 eV, which makes the least direct gap 3.53 eV, as in HSE06. The band gap in HSE06 is 3.41 eV, and without phonons nothing is absorbed between the two.", "The transition across r²SCAN's least direct gap, at the zone-boundary point k = (0.5, 0.5, 0), is forbidden or nearly so: its Kane energy 2|p|²/m is under 0.01 eV. The first transition at that point whose mean Kane energy is 1 eV or more lies 2.49 eV higher.", "The polarisations' onsets lie close together: their spread, from where one reaches 1 per μm to where all do, is 0.03 eV.", "Up to 11 eV, the mean ε₂, smoothed by 0.1 eV, has peaks of 1.2 at 4.3 eV, 2.9 at 5.3 eV, 8.4 at 6.2 eV and 0.32 at 7.5 eV.", "In hindsight, the test on AgO probably shows no error of HSE06's.", "The remaining notes are on the crystal's structure and ground state.", "The crystal lies 6 meV per atom above another structure of this formula, one built by analogy with a form of HgAu₂F₈, in space group P4/mcc."]}, "run_times": {"this_property": ["HSE06 single point with band energies (11 atoms, 75 k-points, bands at 5 k-points): 29 s on 16 vCPUs (AMD EPYC).", "r²SCAN single point with independent-particle optics, 2 runs (11 atoms, 5×5×5 k-mesh): 10 s (1 k-point for the optics, 22 empty bands) and 67 s (40 empty bands, k·p interpolation between the k-points) on 4 vCPUs (AMD EPYC).", "Together these used 13 vCPU-minutes."]}}